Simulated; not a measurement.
{"formula": "Sr3In3Ga2", "space_group": "Cmcm", "property": "plasma frequency and Fermi velocity", "method": {"name": "r²SCAN", "program": "The DFT code and BoltzTraP2 26.3.1", "known_error": "In our tests on 28 metals, its plasma frequencies missed the measured ones by 13% in the median and were mostly too high, most of all in the magnets Fe and FeSn, at 1.7 and 2.6 times the measured."}, "notes": ["BoltzTraP2 interpolated the bands from 574 irreducible k-points. The sums over the Fermi surface are at 300 K, without spin–orbit coupling. The plasma frequency is Drude's, unscreened. All electrons are taken to have one mean free path λ, which isn't calculated. Correlations that make electrons heavier are left out."], "structure": {"cell": {"a": 4.798, "b": 11.684, "c": 16.451}, "sites": [["Sr", "4c", 0, 0.134, 0.25], ["Sr", "8f", 0, 0.4148, 0.1086], ["In", "4c", 0, 0.8391, 0.25], ["In", "8f", 0, 0.1267, 0.0335], ["Ga", "8f", 0, 0.2887, 0.6027]], "relaxed_in": "r²SCAN", "starting_structure": "a calculated one from the Materials Project"}, "values": {"plasma_frequency_eV": 2.62, "rms_fermi_velocity_1e5_m_per_s": 5.45, "resistivity_times_mean_free_path_1e-16_ohm_m2": 39.9, "lowest_plasma_frequency_eV": 2.05, "highest_plasma_frequency_eV": 3.49, "resistivity_times_mean_free_path_along_best_axis_1e-16_ohm_m2": 22.2, "resistivity_times_mean_free_path_along_worst_axis_1e-16_ohm_m2": 67.7}, "ground_state": {"method": "r²SCAN", "program": "dft", "energy_above_hull_meV_per_atom": 28, "magnetic_order": "none"}, "notes_on_the_results": {"notes": ["The plasma frequency is 3.49 eV along a, 2.06 along c and 2.05 along b, with a root mean square of 2.62. On their own k-mesh, these sums have 0.26 states per eV and atom at the Fermi level.", "The resistivity times λ is 22.2 × 10⁻¹⁶ Ω m² along a, 64.4 along c and 67.7 along b, with a harmonic mean of 39.9."]}, "run_times": {"this_property": ["r²SCAN single point with band energies, 2 runs (16 atoms, 120 k-points): 78 s (bands at 42 k-points) and 96 s (bands at 238 k-points) on 4 vCPUs.", "r²SCAN single point with band energies, 4 runs (16 atoms, 120 k-points): from 3 s (bands at 96 k-points) to 5 s (bands at 574 k-points) on one H100 GPU, summing to 16 s.", "r²SCAN single point with band energies (16 atoms, 120 k-points, bands at 320 k-points): 94 s on 16 vCPUs (AMD EPYC).", "BoltzTraP2, band interpolation and Boltzmann transport, 4 runs (16 atoms): from 2 s (8 bands, 42 irreducible k-points) to 4 s (9 bands, 574 irreducible k-points) on 4 vCPUs (AMD EPYC), summing to 13 s.", "Together these used 38 vCPU-minutes and 16 s of an H100."]}}